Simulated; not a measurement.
{"formula": "ZrF4·3H2O", "space_group": "P-1", "property": "band gap under pressure", "method": {"name": "r²SCAN+rVV10, from cells of slightly less and more volume with the shape and atoms relaxed, at 0 K", "program": "dft", "known_error": "In our tests of r²SCAN on nine mostly stiff crystals without moments, the gap's dE/d ln V was on average 1.0 eV from the measured one and its dE/dP 7 meV per GPa, though a soft crystal's error per GPa can be many times that."}, "notes": ["Its molecules, chains or layers are only weakly bound to one another, so the modulus, and any slope per GPa, is rough.", "The remaining notes are on the crystal's structure and ground state.", "In a crystal of molecules, the gap in r²SCAN+rVV10 was typically 35 to 45% narrower than by G₀W₀ in our tests."], "caution": "Some of these results are doubtful; see the notes after them.", "values": {"gap_slope_with_pressure_meV_per_GPa": -30.7, "gap_slope_with_log_volume_eV": 0.98, "least_direct_gap_slope_with_log_volume_eV": 0.97, "hydrostatic_bulk_modulus_GPa": 31.9}, "structure": {"cell": {"a": 5.794, "b": 6.538, "c": 7.552, "alpha": 75.69, "beta": 75.8, "gamma": 65.88}, "sites": [["Zr", "2i", 0.1127, 0.1511, 0.2817], ["O", "2i", 0.2247, 0.7008, 0.8815], ["O", "2i", 0.316, 0.3475, 0.3372], ["O", "2i", 0.4735, 0.076, 0.7368], ["H", "2i", 0.2003, 0.7836, 0.9827], ["H", "2i", 0.2414, 0.5442, 0.9416], ["H", "2i", 0.2593, 0.4425, 0.4338], ["H", "2i", 0.3491, 0.0674, 0.6752], ["H", "2i", 0.3848, 0.1631, 0.8382], ["H", "2i", 0.4889, 0.3351, 0.2725], ["F", "2i", 0.16, 0.5863, 0.605], ["F", "2i", 0.1618, 0.8996, 0.1504], ["F", "2i", 0.1695, 1.0039, 0.5607], ["F", "2i", 0.2488, 0.2922, 0.0234]], "relaxed_in": "r²SCAN+rVV10", "starting_structure": "a measured one from the Crystallography Open Database"}, "ground_state": {"method": "r²SCAN+rVV10", "program": "dft", "energy_above_hull_meV_per_atom": 0, "band_gap_eV": 6.18, "magnetic_order": "none"}, "notes_on_the_results": {"notes": ["With 2% less and more volume (steps of 0.02 in ln V), and the shape and atoms relaxed, the pressure changes by +0.68 and −0.59 GPa, which is a bulk modulus of 31.9 GPa. Each 1% of volume changes a by 0.40%, b by 0.40% and c by 0.02%, and the angles too.", "The r²SCAN+rVV10 gap changes by −19 meV when squeezed and by +20 meV when stretched, so dE/d ln V is 0.98 eV and dE/dP is −30.7 meV per GPa.", "The least direct gap changes by −19 meV when squeezed and by +20 meV when stretched, so its dE/d ln V is 0.97 eV and its dE/dP is −30.4 meV per GPa.", "A slope of under 1 eV in the volume is within the method's error, so even its sign is unsure."]}, "run_times": {"this_property": ["r²SCAN+rVV10 relaxation in a fixed cell, 9 runs (28 atoms, 168 k-points): from 13 s (3 steps) to 44 s (6 steps) on 16 vCPUs (AMD EPYC), summing to 4.2 min.", "r²SCAN+rVV10 single point with band energies, 3 runs (28 atoms, 48 k-points): from 7 s to 13 s (both of those: bands at 67 k-points) on 16 vCPUs, summing to 29 s.", "Together these used 75 vCPU-minutes."]}}